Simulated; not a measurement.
{"formula": "RbMgMnBr5", "space_group": "C2/c", "property": "Bader charges", "method": {"name": "r²SCAN+U+rVV10 (U = 1.7 eV on Mn), with Bader's analysis of the density", "program": "our DFT code", "known_error": "In our tests on over 100 crystals, our DFT code's and VASP's mean charges of an element differed by 0.01 e in the median, and by about 0.3 e at most, in perchlorates, where our DFT code's match a calculation with all the electrons."}, "notes": ["Sites are numbered by element in the order of the structure's list, and are given only where an element's atoms differ by 0.05 e or more.", "A Bader charge is not an oxidation state: in a salt it's usually smaller, and in an alloy it also counts how the atoms share the space.", "Our own script averages the atoms' charges, and gives any maximum of the density on a bond between two like atoms of a non-metal or metalloid to those atoms.", "The remaining notes are on the crystal's structure and ground state.", "In our tests on five chlorides and bromides, the gap in r²SCAN with a U was up to 1.5 eV too narrow.", "r²SCAN+U+rVV10 can choose the wrong magnetic order, or give one to a crystal that really has none."], "structure": {"cell": {"a": 9.1, "b": 12.28, "c": 9.676, "beta": 110.63}, "sites": [["Rb", "4e", 0, 0.3466, 0.25], ["Mg", "4a", 0, 0, 0], ["Mn", "4e", 0, 0.6857, 0.25], ["Br", "4e", 0, 0.0711, 0.25], ["Br", "8f", 0.115, 0.1985, 0.601], ["Br", "8f", 0.1932, 0.4289, 0.9494]], "relaxed_in": "r²SCAN+U+rVV10 (U = 1.7 eV on Mn)", "starting_structure": "a calculated one from the Alexandria database"}, "values": {"mean_charges_e": {"Rb": 0.86, "Mg": 1.72, "Mn": 1.32, "Br": -0.78}, "charges_of_unlike_sites_e": {"Br1": -0.85, "Br2": -0.76, "Br3": -0.76}, "mean_basin_volumes_Å3": {"Rb": 28.6, "Mg": 6.1, "Mn": 15.2, "Br": 40.5}}, "ground_state": {"method": "r²SCAN+U+rVV10", "program": "our DFT code", "energy_above_hull_meV_per_atom": 59, "magnetic_order": "antiferromagnetic"}, "run_times": {"this_property": ["Our DFT code, r²SCAN+U+rVV10 single point with Bader charges (32 atoms, 48 k-points, spin-polarised): 2.1 min on 16 vCPUs (Intel Xeon)."]}}